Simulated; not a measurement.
{"formula": "RbNiScCl6", "space_group": "P312", "property": "refractive index and optical absorption", "method": {"name": "r²SCAN+U+rVV10 by independent particles, moved to HSE06's gap, without excitons, local fields, phonons or spin–orbit coupling", "program": "dft", "known_error": "We have no test on magnets, and in our tests on 54 other crystals with direct gaps over 1.2 eV, it missed the refractive index measured below the gap by 3% on average."}, "notes": ["In a magnet one shift for all transitions is crude, and those within an ion's own shell, which colour many such crystals, are missing.", "The onsets share the error of HSE06's gap. In our tests on 44 magnetic insulators of 3d metals, HSE06 missed the measured gap, mostly an edge of absorption, by 0.7 eV on average, and was usually too wide.", "Coordinates of k are in the reciprocal axes of the conventional cell.", "The remaining notes are on the crystal's structure and ground state.", "In our tests on five chlorides and bromides, the gap in r²SCAN with a U was up to 1.5 eV too narrow.", "r²SCAN+U+rVV10 can choose the wrong magnetic order, or give one to a crystal that really has none."], "caution": "The crystal's structure or ground state is in some doubt; see the notes after the results.", "structure": {"cell": {"a": 6.332, "c": 7.289}, "sites": [["Rb", "1a", 0, 0, 0], ["Ni", "1d", "1/3", "2/3", 0.5], ["Sc", "1f", "2/3", "1/3", 0.5], ["Cl", "6l", 0.0085, 0.371, 0.6921]], "relaxed_in": "r²SCAN+U+rVV10 (U = 2.4 eV on Ni)", "starting_structure": "a calculated one from the Alexandria database"}, "values": {"refractive_index_at_long_wavelengths": 1.72, "electronic_permittivity": 2.95, "refractive_index_at_589_nm": 1.75, "refractive_index_at_589_nm_by_polarisation": {"across c": 1.76, "along c": 1.73}, "birefringence_at_long_wavelengths": 0.024, "birefringence_at_589_nm": 0.028, "abbe_number": 32, "onset_of_direct_absorption_at_1_per_μm_eV": 4.92, "onset_above_band_gap_eV": 0.33, "onset_of_direct_absorption_at_10_per_μm_eV": 5.0, "direct_absorption_at_589_nm_per_μm": 0, "efficiency_of_an_ideal_solar_cell_0.5_μm_thick_by_direct_absorption_percent": 0.0}, "ground_state": {"method": "r²SCAN+U+rVV10", "program": "dft", "energy_above_hull_meV_per_atom": 35, "magnetic_order": "ferromagnetic", "kind_of_order_is_decided_in_this_method": false}, "notes_on_the_results": {"notes": ["Every transition is moved up by 1.08 eV, which makes the least direct gap 4.92 eV, as in HSE06. The band gap in HSE06 is 4.59 eV, and without a phonon or the flip of a spin nothing is absorbed between the two.", "The transition across r²SCAN+U+rVV10's least direct gap, at a point near k = (0.64, −0.32, 0.04), is weak: its Kane energy 2|p|²/m is 0.06 eV, as a mean over polarisations (0.00 across c and 0.18 along c). The first transition at that point whose mean Kane energy is 1 eV or more lies 1.44 eV higher. But absorption is strong just above that gap, so the transition across the least direct gap doesn't describe the edge.", "Up to 12 eV, the mean ε₂, smoothed by 0.1 eV, has peaks of 2.8 at 6.1 eV, 2.8 at 7.4 eV, 3.0 at 8.0 eV and 3.2 at 11.0 eV.", "The remaining notes are on the crystal's structure and ground state.", "The magnetic order is undecided, since the lowest states are too close to rank with confidence."]}, "run_times": {"this_property": ["HSE06 single point with band energies (9 atoms, 3×3×3 k-mesh, bands at 6 k-points, spin-polarised): 1.8 min on 16 vCPUs (Intel Xeon).", "r²SCAN+U+rVV10 single point with independent-particle optics (9 atoms, 192 k-points, 97 bands, k·p interpolation between the k-points, spin-polarised): 1.8 min on 16 vCPUs (Intel Xeon).", "r²SCAN+U+rVV10 single point with independent-particle optics (9 atoms, 192 k-points, 1 k-point for the optics, 33 empty bands, spin-polarised): 40 s on 16 vCPUs (Intel Xeon).", "Together these used 69 vCPU-minutes."]}}